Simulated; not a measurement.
{"material": "amorphous La₈₈Ti₁₂ oxide", "nominal_atomic_percent": {"La": 34.38, "O": 60.94, "Ti": 4.69}, "how_its_cells_were_made": "The learned potential PET-MAD-S 1.6 cooled 6 melts of about 99 atoms (starting temperature 3500 to 4000 K) at 78 to 89 K/ps, with its pressure corrected to DFT's, to 45% of their starting temperature, and then to 300 K in a few ps. VASP, in r²SCAN+rVV10 without spin, then relaxed each glass's atoms and volume at 0 K. Springs kept the hot anions from pairing. So fast a quench leaves more disorder than a real glass has, and the composition may really crystallise or unmix.", "cell": "Number 3 of 6. One cell's values scatter about the glass's.", "atoms_in_the_cell": {"La": 34, "O": 61, "Ti": 5}, "structure": {"method": "A learned potential's quench, last relaxed in r²SCAN+rVV10 by our DFT code.", "cubic_cell_side_angstrom": 11.771, "positions_angstrom": {"La": [[4.16, 2.32, 1.35], [7.65, 10.42, 9.62], [7.71, 11.3, 4.47], [11.36, 10.16, 4.64], [8.4, 6.94, 10.29], [6.32, 2.95, 3.9], [3.24, 0.93, 4.7], [0.9, 3.71, 1.76], [5.29, 7.83, 9.53], [2.25, 2.85, 10.14], [4.8, 10.24, 2.45], [10.39, 3.64, 9.6], [4.18, 6.04, 0.55], [2.82, 9.65, 11.16], [6.09, 1.18, 7.23], [3.12, 5.16, 3.96], [6.39, 6.73, 3.91], [8.8, 4.19, 1.38], [2.19, 6.5, 8.37], [10.2, 2.08, 3.86], [8.35, 4.33, 6.34], [4.1, 8.98, 5.93], [2.19, 11.54, 7.94], [4.66, 4.53, 7.13], [10.01, 0.41, 7.5], [2.07, 8.38, 2.67], [8.29, 8.62, 6.45], [6.59, 3.5, 10.39], [8.64, 8.84, 1.62], [10.27, 6.31, 3.86], [0.63, 3.64, 6.38], [11.04, 9.84, 10.9], [0.23, 6.51, 0.04], [7.31, 0.68, 0.95]], "O": [[9.11, 11.33, 11.55], [3.13, 10.24, 4.21], [1.01, 8.64, 0.41], [11.66, 7.53, 8.99], [1.04, 10.0, 9.42], [1.76, 8.72, 7.16], [1.81, 1.65, 0.84], [8.79, 4.79, 10.9], [4.98, 11.76, 0.44], [3.09, 7.37, 10.37], [6.12, 4.89, 5.32], [10.72, 5.41, 6.0], [8.17, 6.72, 2.3], [8.29, 6.65, 5.34], [10.14, 2.78, 7.3], [3.03, 4.08, 0.37], [7.1, 10.45, 2.26], [8.73, 4.04, 3.84], [5.11, 0.78, 3.3], [9.98, 10.01, 8.79], [4.09, 8.42, 1.12], [11.08, 1.33, 10.13], [7.34, 8.3, 8.5], [10.66, 2.28, 1.47], [0.35, 4.18, 11.02], [9.24, 5.82, 8.24], [7.53, 1.96, 5.62], [3.88, 7.41, 4.15], [11.74, 8.13, 3.51], [9.93, 0.19, 5.2], [6.67, 3.48, 8.07], [0.08, 10.82, 6.9], [0.16, 3.72, 4.04], [4.66, 2.49, 5.8], [3.31, 4.52, 9.03], [6.3, 9.09, 5.0], [4.41, 7.08, 7.55], [10.08, 7.83, 11.67], [9.21, 9.51, 4.09], [10.82, 5.35, 1.71], [7.4, 8.8, 11.32], [5.07, 5.08, 2.62], [1.6, 1.93, 7.71], [2.98, 0.29, 10.04], [4.57, 2.24, 10.66], [2.96, 2.88, 3.28], [6.53, 0.78, 9.74], [0.18, 5.05, 8.26], [6.51, 2.96, 1.12], [8.8, 2.23, 11.34], [4.17, 11.47, 6.66], [11.44, 11.46, 0.82], [2.45, 10.76, 1.58], [8.19, 1.28, 2.93], [10.73, 8.14, 6.64], [6.07, 5.87, 10.64], [7.79, 11.18, 7.16], [2.46, 5.09, 6.22], [1.99, 6.1, 1.99], [5.0, 10.24, 9.78], [0.7, 0.42, 3.51]], "Ti": [[1.14, 0.22, 1.73], [10.79, 6.37, 7.56], [0.12, 9.12, 7.89], [10.26, 1.14, 11.72], [4.8, 0.34, 10.43]]}}, "density": {"method": "The volume that VASP's r²SCAN+rVV10 gave after the learned potential's quench.", "known_error": "It was 4% from the measured density (root mean square) in 45 oxide glasses and dense films.", "g_per_cm3": 6.05}, "thermal_conductivity": {"method": "Calculated by the harmonic theory of Allen and Feldman, in r²SCAN+rVV10 without spin, by our plane-wave PAW DFT code. That relaxed the cell's atoms again at its volume, to 0.003 eV/Å, and found its force constants by perturbation theory, at 500 eV and Γ. They were interpolated to 4×4×4 wavevectors, with the long-ranged forces of the Born charges. A mode's diffusivity sums its couplings to the others by the heat flux, and we gave that sum's delta function a Gaussian's standard deviation of 0.81 meV, which is four spacings of the lower half of the modes. The modes have Bose–Einstein statistics, and the structure is frozen at every temperature. Anharmonicity, the long free paths of sound waves, any electrons' heat and a film's interfaces are left out.", "known_error": "It usually reads low, and it failed its check on films. For about 55 bulk oxide glasses at room temperature, it gave a median 0.8 of the measured value, and 0.65 to 1.1 for eight in ten. About a quarter of those were measured as diffusivities, which we multiplied by our own heat capacities. For 19 oxide and nitride films the median was 0.8 too, but that range was 0.5 to 1.6, and it predicted the changes between one laboratory's films no better than assuming none. In–Zn and In–Ga–Zn oxides read 0.45 to 0.75, and no oxide of Hf or Zr could be checked. Other temperatures are nearly unchecked, and the cold values can be much lower still, as Si₃N₄'s was at 100 K.", "at_300_k_w_per_m_k": 0.762, "along_x_y_and_z_at_300_k_w_per_m_k": [0.759, 0.799, 0.729], "by_temperature_w_per_m_k": {"100 K": 0.443, "150 K": 0.58, "200 K": 0.668, "250 K": 0.725, "300 K": 0.762, "400 K": 0.805, "500 K": 0.828, "600 K": 0.841}}, "dielectric_response": {"method": "Perturbation theory in r²SCAN+rVV10 by our DFT code, on a shifted 2×2×2 mesh, with the ions' part from the harmonic modes at Γ. One soft mode can dominate that part in a cell.", "known_error": "These weren't themselves checked against measurements. In 356 oxide cells both constants were a median 2% above those of a method in VASP, whose static constant erred by about 25% against measured oxides. That one was 1.6 to 1.8 times too high for five of nine films with much La or Zr, and only 0.4 to 0.6 of the four highest measured constants, those of Nb₂O₅, SrTa₂O₆, LaLuO₃ and a bismuth borate.", "electronic_dielectric_constant": 4.39, "static_dielectric_constant": 26.3, "mean_born_charges_e": {"La": 4.11, "O": -2.64, "Ti": 4.27}}, "run_times": ["r²SCAN+rVV10 relaxation, perturbation theory with a field and Allen–Feldman sums in our DFT code (100 atoms): 746 s on 16 vCPUs (AMD EPYC)."]}